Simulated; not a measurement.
{"formula": "La2NiTe", "space_group": "R-3m", "property": "plasma frequency and Fermi velocity", "method": {"name": "r²SCAN+rVV10", "program": "The DFT code and BoltzTraP2 26.3.1", "known_error": "In our tests on 28 metals, its plasma frequencies missed the measured ones by 13% in the median and were mostly too high, most of all in the magnets Fe and FeSn, at 1.7 and 2.6 times the measured."}, "notes": ["BoltzTraP2 interpolated the bands from 11964 irreducible k-points. The sums over the Fermi surface are at 300 K, without spin–orbit coupling. The plasma frequency is Drude's, unscreened. All electrons are taken to have one mean free path λ, which isn't calculated. Correlations that make electrons heavier are left out."], "structure": {"cell": {"a": 4.203, "c": 23.076}, "sites": [["La", "6c", 0, 0, 0.2632], ["Ni", "3a", 0, 0, 0], ["Te", "3b", 0, 0, 0.5]], "relaxed_in": "r²SCAN+rVV10", "starting_structure": "a calculated one from the Alexandria database"}, "values": {"plasma_frequency_eV": 2.13, "rms_fermi_velocity_1e5_m_per_s": 3.82, "resistivity_times_mean_free_path_1e-16_ohm_m2": 43.5, "lowest_plasma_frequency_eV": 1.49, "highest_plasma_frequency_eV": 2.39, "resistivity_times_mean_free_path_along_best_axis_1e-16_ohm_m2": 35.2, "resistivity_times_mean_free_path_along_worst_axis_1e-16_ohm_m2": 82.3}, "ground_state": {"method": "r²SCAN+rVV10", "program": "dft", "energy_above_hull_meV_per_atom": 105, "magnetic_order": "none"}, "notes_on_the_results": {"notes": ["The plasma frequency is 2.39 eV in the ab plane and 1.49 along c, with a root mean square of 2.13. On their own k-mesh, these sums have 0.35 states per eV and atom at the Fermi level.", "The resistivity times λ is 35.2 × 10⁻¹⁶ Ω m² in the ab plane and 82.3 along c, with a harmonic mean of 43.5."]}, "run_times": {"this_property": ["r²SCAN+rVV10 single point with band energies, 2 runs (4 atoms, 400 k-points): 16 s (bands at 80 k-points) and 19 s (bands at 213 k-points) on 4 vCPUs (Intel Xeon).", "r²SCAN+rVV10 single point with band energies, 14 runs (4 atoms, 400 k-points): from 10 s (bands at 512 k-points) to 41 s (bands at 2,393 k-points) on 16 vCPUs, summing to 4.5 min.", "BoltzTraP2, band interpolation and Boltzmann transport, 4 runs (4 atoms): from 3 s (3 bands, 80 irreducible k-points) to 11 s (3 bands, 1,513 irreducible k-points) on 4 vCPUs (Intel Xeon), summing to 20 s.", "BoltzTraP2, band interpolation and Boltzmann transport, 2 runs (4 atoms, 3 bands): 72 s (4,336 irreducible k-points) and 13 min (11,964 irreducible k-points) on 32 vCPUs (AMD EPYC).", "Together these used 8.8 vCPU-hours."]}}